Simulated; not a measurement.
{"formula": "K2CaCeTe4", "space_group": "P2/m", "property": "Bader charges", "method": {"name": "r²SCAN+rVV10, with Bader's analysis of the density", "program": "our DFT code", "known_error": "In our tests on over 100 crystals, our DFT code's and VASP's mean charges of an element differed by 0.01 e in the median, and by about 0.3 e at most, in perchlorates, where our DFT code's match a calculation with all the electrons."}, "notes": ["Sites are numbered by element in the order of the structure's list, and are given only where an element's atoms differ by 0.05 e or more.", "A Bader charge is not an oxidation state: in a salt it's usually smaller, and in an alloy it also counts how the atoms share the space.", "Our own script averages the atoms' charges, and gives any maximum of the density on a bond between two like atoms of a non-metal or metalloid to those atoms.", "The values leave out spin–orbit coupling.", "The remaining notes are on the crystal's structure and ground state.", "r²SCAN leaves the 4f electron of trivalent Ce at the Fermi level, which can make an insulator a metal. A partly filled 4f shell has several states in r²SCAN, and a calculation can end in one that is up to 0.1 eV per atom above the lowest.", "Without spin–orbit coupling, a narrow gap in r²SCAN+rVV10 of a compound of Sb, Te, Hg or Tl can be too wide as well as too narrow.", "With spin–orbit coupling a gap in r²SCAN+rVV10 is usually too narrow, so it needn't be nearer the real one than the gap without."], "caution": "The crystal's structure or ground state is in some doubt; see the notes after the results.", "values": {"mean_charges_e": {"K": 0.79, "Ca": 1.47, "Ce": 1.73, "Te": -1.2}, "charges_of_unlike_sites_e": {"Te1": -1.23, "Te2": -1.16}, "mean_basin_volumes_Å3": {"K": 22.5, "Ca": 14.9, "Ce": 21.5, "Te": 52.1}}, "structure": {"cell": {"a": 7.84, "b": 4.589, "c": 8.47, "beta": 108.08}, "sites": [["K", "1a", 0, 0, 0], ["K", "1e", 0.5, 0.5, 0], ["Ca", "1f", 0, 0.5, 0.5], ["Ce", "1g", 0.5, 0, 0.5], ["Te", "2m", 0.2482, 0, 0.7129], ["Te", "2n", 0.2701, 0.5, 0.2875]], "relaxed_in": "r²SCAN+rVV10", "starting_structure": "a calculated one from the Alexandria database"}, "ground_state": {"method": "r²SCAN+rVV10", "program": "our DFT code", "energy_above_hull_meV_per_atom": 34, "magnetic_order": "none"}, "notes_on_the_results": {"notes": ["The remaining notes are on the crystal's structure and ground state.", "Its Ce comes out tetravalent, with no moment, which is doubtful in a compound without N, O, F or Cl: in our tests Ce was trivalent in all 30 such compounds that had a gap and a measured structure, though most of their formulas ask for that. So the real crystal, if it exists, may have moments on Ce, and then a narrower gap or none, whatever the method's usual error."]}, "run_times": {"this_property": ["Our DFT code, r²SCAN+rVV10 single point with Bader charges (8 atoms, 140 k-points): 76 s on 4 vCPUs (Intel Xeon)."]}}